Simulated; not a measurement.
{"series": "AlH3I* + Cu* → AlH2I* + CuH*, on the clean faces of conductors", "what_changes": "the face", "about": "These values are gathered from the members' own records, and the series may have further members that aren't given here. A pair of members is compared in the methods that have both. The methods disagree on it if two put it in opposite orders, each by more than any stated margin, and it's otherwise too close to tell if one is within that margin. Signs are counted likewise. A percentage is null where the mean size is within the margin. Agreement between methods doesn't show that they're right.", "quantities": [{"quantity": "the reaction's energy, in eV", "methods_and_checks": ["Plane-wave PAW DFT. rev-vdW-DF2 made the structures and vibrations, from starts that learned potentials proposed, and r²SCAN+rVV10, optB88-vdW and RPBE are single points on those structures. optB88-vdW is close kin to rev-vdW-DF2, so their agreement shows little, and RPBE has no dispersion, so it binds large fragments too weakly. A star marks what is adsorbed. Each fragment is alone in its cell on a clean face, where a film that grows is crowded and rough. Energies are electronic, with no zero-point energy unless they say so. Against 9 binding energies of H, O and small molecules on Ru, Rh and Ir, derived from measurements, the mean absolute error was 0.33 eV (29% of the mean size) in rev-vdW-DF2, 0.49 (43%) in r²SCAN+rVV10, 0.33 (29%) in optB88-vdW and 0.29 (25%) in RPBE. In rev-vdW-DF2, all of them were too strong. RPBE's error is mostly that of NH₃ and two alkanes, which it binds too weakly or not at all. In rev-vdW-DF2, 7 differences between them of over 0.2 eV (0.61 on average) were 25% off, and 100% had the right sign. So rev-vdW-DF2 missed our pass mark (0.2 eV and 25%, with differences under 50% off and 85% right in sign). Trends between faces are barely tested. No measured case had a halogen, a precursor or a large ligand, or was on Mo or a compound. In all 26 whole reactions that were checked against tabulated enthalpies (of metal halides, carbonyls and RuO₄), all four methods put the way from the gaseous precursor to the film too far uphill, by a mean 1.6 to 1.9 eV a molecule (47% to 57% of the mean size). Their spread doesn't show this error, and how it's shared among the steps is unknown."], "members": [{"member": "Cu(111)", "rev-vdW-DF2": 0.01, "r²SCAN+rVV10": -0.04, "optB88-vdW": 0.02, "RPBE": 0.04}, {"member": "η₂-CuAl(001)", "rev-vdW-DF2": -0.29, "r²SCAN+rVV10": -0.4, "optB88-vdW": -0.25, "RPBE": -0.33}, {"member": "θ-CuAl₂(001)", "note": "Cu* moves distant atoms of the slab by up to 0.63 Å, so its energy may include a change of the face itself.", "rev-vdW-DF2": 0.08, "r²SCAN+rVV10": 0.32, "optB88-vdW": 0.12, "RPBE": -0.06}, {"member": "θ-CuAl₂(101)", "rev-vdW-DF2": -0.15, "r²SCAN+rVV10": -0.12, "optB88-vdW": -0.14, "RPBE": -0.26}], "agreement": {"margin": 0.05, "all methods but RPBE": {"on_each_member's_sign": {"agree": 3, "disagree": 0, "too_close_to_tell": 1}, "on_each_pair's_order": {"agree": 6, "disagree": 0}}, "all methods": {"on_each_member's_sign": {"agree": 2, "disagree": 1, "too_close_to_tell": 1}, "on_each_pair's_order": {"agree": 5, "disagree": 1}}, "r²SCAN+rVV10 against rev-vdW-DF2": {"on_each_member's_sign": {"agree": 3, "disagree": 0, "too_close_to_tell": 1}, "on_each_pair's_order": {"agree": 6, "disagree": 0}, "mean_difference": 0.0275, "mean_absolute_difference_as_percent_of_the_mean_size": 81.1, "mean_absolute_difference_in_changes_between_members_as_percent_of_their_mean_size": 89.0}, "optB88-vdW against rev-vdW-DF2": {"on_each_member's_sign": {"agree": 3, "disagree": 0, "too_close_to_tell": 1}, "on_each_pair's_order": {"agree": 6, "disagree": 0}, "mean_difference": 0.025, "mean_absolute_difference_as_percent_of_the_mean_size": 18.9, "mean_absolute_difference_in_changes_between_members_as_percent_of_their_mean_size": 9.4}, "RPBE against rev-vdW-DF2": {"on_each_member's_sign": {"agree": 2, "disagree": 1, "too_close_to_tell": 1}, "on_each_pair's_order": {"agree": 5, "disagree": 1}, "mean_difference": -0.065, "mean_absolute_difference_as_percent_of_the_mean_size": 60.4, "mean_absolute_difference_in_changes_between_members_as_percent_of_their_mean_size": 45.7}}}, {"quantity": "the barrier, as the rise from the reactants to the highest of them, the top and the products, in eV", "methods_and_checks": ["Plane-wave PAW DFT. rev-vdW-DF2 made the structures and vibrations, from starts that learned potentials proposed, and r²SCAN+rVV10, optB88-vdW and RPBE are single points on those structures. optB88-vdW is close kin to rev-vdW-DF2, so their agreement shows little, and RPBE has no dispersion, so it binds large fragments too weakly. A star marks what is adsorbed. Each fragment is alone in its cell on a clean face, where a film that grows is crowded and rough. Energies are electronic, with no zero-point energy unless they say so. Against 15 barriers of small molecules on Ru, Rh, Ir and NiAl, derived from measurements (three are those of functionals that match molecular beams, one of them RPBE), the mean absolute error was 0.41 eV (46% of the mean size) in rev-vdW-DF2, 0.50 (55%) in r²SCAN+rVV10, 0.35 (39%) in optB88-vdW and 0.16 (18%) in RPBE. On average rev-vdW-DF2 put the 7 from the gas 0.56 eV (77%) too low, the 5 splittings on the surface 0.29 eV (31%) too low and the 3 recombinations 0.28 eV (22%) too high. In rev-vdW-DF2, 29 differences between them of over 0.2 eV (0.87 on average) were 58% off, and 86% had the right sign. So rev-vdW-DF2 missed our pass mark (0.2 eV and 25%, with differences under 50% off and 85% right in sign). RPBE met it. Trends between faces are barely tested. No measured case had a halogen, a precursor or a large ligand, or was on Mo or a silicide. In all 26 whole reactions that were checked against tabulated enthalpies (of metal halides, carbonyls and RuO₄), all four methods put the way from the gaseous precursor to the film too far uphill, by a mean 1.6 to 1.9 eV a molecule (47% to 57% of the mean size). Their spread doesn't show this error, and how it's shared among the steps is unknown."], "members": [{"member": "Cu(111)", "rev-vdW-DF2": 0.17, "r²SCAN+rVV10": 0.18, "optB88-vdW": 0.17, "RPBE": 0.22}, {"member": "η₂-CuAl(001)", "rev-vdW-DF2": 0.61, "r²SCAN+rVV10": 0.42, "optB88-vdW": 0.75, "RPBE": 0.71}, {"member": "θ-CuAl₂(001)", "note": "Cu* moves distant atoms of the slab by up to 0.63 Å, so its energy may include a change of the face itself.", "rev-vdW-DF2": 0.28, "r²SCAN+rVV10": 0.47, "optB88-vdW": 0.34, "RPBE": 0.19}, {"member": "θ-CuAl₂(101)", "rev-vdW-DF2": 0.39, "r²SCAN+rVV10": 0.46, "optB88-vdW": 0.42, "RPBE": 0.37}], "agreement": {"margin": 0.05, "all methods but RPBE": {"on_each_member's_sign": {"agree": 4, "disagree": 0}, "on_each_pair's_order": {"agree": 3, "disagree": 0, "too_close_to_tell": 3}}, "all methods": {"on_each_member's_sign": {"agree": 4, "disagree": 0}, "on_each_pair's_order": {"agree": 2, "disagree": 0, "too_close_to_tell": 4}}, "r²SCAN+rVV10 against rev-vdW-DF2": {"on_each_member's_sign": {"agree": 4, "disagree": 0}, "on_each_pair's_order": {"agree": 3, "disagree": 0, "too_close_to_tell": 3}, "mean_difference": 0.02, "mean_absolute_difference_as_percent_of_the_mean_size": 31.7, "mean_absolute_difference_in_changes_between_members_as_percent_of_their_mean_size": 83.9}, "optB88-vdW against rev-vdW-DF2": {"on_each_member's_sign": {"agree": 4, "disagree": 0}, "on_each_pair's_order": {"agree": 6, "disagree": 0}, "mean_difference": 0.0575, "mean_absolute_difference_as_percent_of_the_mean_size": 15.9, "mean_absolute_difference_in_changes_between_members_as_percent_of_their_mean_size": 31.5}, "RPBE against rev-vdW-DF2": {"on_each_member's_sign": {"agree": 4, "disagree": 0}, "on_each_pair's_order": {"agree": 5, "disagree": 0, "too_close_to_tell": 1}, "mean_difference": 0.01, "mean_absolute_difference_as_percent_of_the_mean_size": 17.9, "mean_absolute_difference_in_changes_between_members_as_percent_of_their_mean_size": 44.8}}}]}